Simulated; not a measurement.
{"formula": "C18H14N2O5", "space_group": "Cmc2_1", "property": "effective masses", "method": {"name": "r²SCAN+rVV10 without spin–orbit coupling or phonons, as the bare bands' conductivity masses, averaged over each edge's carriers at 300 K", "program": "The DFT code and BoltzTraP2 26.3.1"}, "notes": ["A carrier's mass is the harmonic mean over directions.", "The distance to the next band is the least at one k-point, among the states within 0.1 eV of the edge.", "A density-of-states mass gives the effective density of states at 300 K, and can lie under the conductivity mass where a band isn't parabolic.", "Values are capped at 50 mₑ. A heavier mass is only rough, and the interpolation's noise can make it far too light.", "Coordinates of k are in the reciprocal axes of the conventional cell.", "The remaining notes are on the crystal's structure and ground state.", "In a crystal of molecules, the gap in r²SCAN+rVV10 was typically 35 to 45% narrower than by G₀W₀ in our tests."], "structure": {"cell": {"a": 36.35, "b": 6.713, "c": 5.905}, "sites": [["C", "8b", 0.0292, 0.2225, 0], ["C", "8b", 0.0661, 0.2378, 0.0889], ["C", "8b", 0.0726, 0.3094, 0.3076], ["C", "8b", 0.0956, 0.1784, 0.9524], ["C", "8b", 0.1083, 0.3217, 0.3882], ["C", "8b", 0.1311, 0.1899, 0.0344], ["C", "8b", 0.1377, 0.2604, 0.2532], ["C", "8b", 0.1762, 0.2577, 0.3372], ["C", "8b", 0.2155, 0.3003, 0.6481], ["H", "8b", 0.0497, 0.3504, 0.4155], ["H", "8b", 0.0902, 0.1214, 0.7843], ["H", "8b", 0.1135, 0.3771, 0.5571], ["H", "8b", 0.1542, 0.144, 0.931], ["H", "8b", 0.2129, 0.347, 0.8234], ["H", "8b", 0.2248, 0.1463, 0.6398], ["H", "8b", 0.2345, 0.3954, 0.5555], ["O", "4a", 0, 0.2562, 0.1379], ["O", "8b", 0.179, 0.3154, 0.5533], ["O", "8b", 0.2022, 0.204, 0.224], ["N", "8b", 0.019, 0.1778, 0.7947]], "relaxed_in": "r²SCAN+rVV10", "starting_structure": "a measured one from the Crystallography Open Database"}, "values": {"electron_mass_mₑ": 6.5, "electron_masses_by_direction_mₑ": {"along b": 3.8, "along c": 6.7, "along a": 20}, "electron_density_of_states_mass_mₑ": 3.9, "effective_density_of_conduction_states_at_300_K_per_cm3": 2e+20, "conduction_bottom_at": "zone-boundary point k = (1, 0, 0)", "distance_to_the_next_conduction_band_eV": 0.14, "hole_mass_mₑ": 46, "hole_masses_by_direction_mₑ": {"along b": 22, "along c": "over 50", "along a": "over 50"}, "hole_density_of_states_mass_mₑ": 16, "effective_density_of_valence_states_at_300_K_per_cm3": 1.5e+21, "valence_top_at": "zone-boundary point k = (1, 0, 0)", "distance_to_the_next_valence_band_eV": 0.0}, "ground_state": {"method": "r²SCAN+rVV10", "program": "dft", "energy_above_hull_meV_per_atom": 249, "magnetic_order": "none"}, "notes_on_the_results": {"notes": ["Holes, whose edge lies at the zone-boundary point k = (1, 0, 0): 21.8 mₑ along b, 53 along c and 1100 along a, with a harmonic mean of 45.6. Their density-of-states mass, with all bands and valleys, is 15.5 mₑ. At the edge's own wavevector, the next band lies 0.06 eV lower. Among the states within 0.1 eV of the edge, that vertical distance falls to zero.", "The remaining notes are on the crystal's structure and ground state.", "Its volume ends 7% smaller than in the measured structure from which it began. The calculation leaves out thermal and zero-point expansion."], "on_the_method": {"known_error": "We have no test on crystals of molecules or on bands as narrow as its electrons' and holes', whose masses depend strongly on the functional, and whose real carriers often hop as small polarons."}}, "run_times": {"this_property": ["r²SCAN+rVV10 single point with band energies, 6 runs (78 atoms, 24 k-points): from 15 s (bands at 1 k-point) to 9.9 min (bands at 320 k-points) on 16 vCPUs (Intel Xeon), summing to 22 min.", "BoltzTraP2, band interpolation and Boltzmann transport (78 atoms, 6 bands, 104 irreducible k-points): 4 s on 4 vCPUs (AMD EPYC).", "Together these used 6.0 vCPU-hours."]}}